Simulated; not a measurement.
{"formula": "V6(P3O10)(P2O7)2", "space_group": "P2_1/m", "property": "orbital make-up of the electronic states", "method": {"name": "r²SCAN+U (U = 1 eV on V), with Löwdin's projections of the states", "program": "our DFT code", "known_error": "In our tests on eleven compounds of Cr to Ni, VASP's U, which acts on other orbitals than our DFT code's, gave the d states 1 to 9 points more of the valence edge, in one made the lowest empty state another band's, and moved the d states' centre up by up to 0.4 eV and the anion's p down by up to 0.6 in the five where those were compared, while another choice of orbitals often changes a share by 10 to 60% of itself."}, "notes": ["Our DFT code projects the states on free atoms' orbitals, made orthogonal by Löwdin's method, and our own script averages over energy, so counts and shares are approximate.", "A shell's centre is the mean energy of the middle 80% of its filled states, over all its element's atoms, and its marks are the means around their 10% and 90% points. Its count includes its share of the bonds, so a formally empty shell has one too.", "What a shell has below the lowest energy that is counted, as in the 2s bands of N, O and F, is left out, so its count can be short.", "Energies are from the Fermi level, and states are counted down to −12 eV. A shell may have gaps between its marks, so its centre is a mean and needn't be a level. Weight in a distant band can pull a mark far out, and the centre too.", "The U lowers the filled states of the shell that it acts on and raises the empty ones, so these figures depend on its size.", "Densities of states are of both spins, and are converged to about 5%, except beside narrow peaks and in dips. Those at the Fermi level are averaged over about 0.1 eV, so beside a steep edge they take in its tail.", "The rest of the states lies in shells that aren't named, such as most elements' outer s, or in no orbital, as between the atoms. Most metals' empty p shells aren't projected on, so their neighbours' counts and shares take in part of that weight.", "The remaining notes are on the crystal's structure and ground state.", "r²SCAN+U can choose the wrong magnetic order, or give one to a crystal that really has none."], "caution": "The crystal's structure or ground state is in some doubt; see the notes after the results.", "values": {"filled_shells": {"V 3d": {"electrons_per_atom": 3.3, "centre_eV": -1.22, "lower_mark_eV": -6.4, "upper_mark_eV": -0.2}, "P 3p": {"electrons_per_atom": 0.9, "centre_eV": -7.96, "lower_mark_eV": -9.5, "upper_mark_eV": -5.1}, "O 2p": {"electrons_per_atom": 4.8, "centre_eV": -5.85, "lower_mark_eV": -8.9, "upper_mark_eV": -3.6}}, "states_at_the_fermi_level_per_eV_per_atom": 0.24, "mean_states_per_eV_per_atom_in_ranges_from_the_fermi_level": {"−1.5 to 0 eV": 0.31, "−0.3 to 0 eV": 0.45, "0 to 0.3 eV": 0.093, "0 to 1.5 eV": 0.019}, "shares_at_the_fermi_level_percent": {"V 3d": 86, "O 2p": 12, "P 3p": 1, "the rest": 1}, "states_at_the_fermi_level_per_eV_per_atom_of_its_element": {"V 3d": 1.29, "P 3p": 0.01, "O 2p": 0.044}}, "structure": {"cell": {"a": 5.235, "b": 26.477, "c": 6.502, "beta": 106.69}, "sites": [["V", "4f", 0.1058, 0.1861, 0.27], ["V", "4f", 0.1762, 0.047, 0.689], ["V", "4f", 0.2063, 0.5991, 0.0903], ["P", "2e", 0.535, 0.25, 0.0866], ["P", "4f", 0.2387, 0.1684, 0.7992], ["P", "4f", 0.2904, 0.0231, 0.2016], ["P", "4f", 0.3346, 0.6082, 0.6242], ["O", "2e", 0.3447, 0.25, 0.2237], ["O", "2e", 0.8301, 0.25, 0.201], ["O", "4f", 0.0506, 0.1649, 0.9423], ["O", "4f", 0.1184, 0.1932, 0.5877], ["O", "4f", 0.1294, 0.0504, 0.9994], ["O", "4f", 0.1366, 0.0204, 0.367], ["O", "4f", 0.1608, 0.5962, 0.3977], ["O", "4f", 0.1625, 0.624, 0.7678], ["O", "4f", 0.3851, 0.1188, 0.7902], ["O", "4f", 0.4045, 0.5277, 0.1599], ["O", "4f", 0.44, 0.5535, 0.71], ["O", "4f", 0.4363, 0.1424, 0.363], ["O", "4f", 0.4862, 0.2029, 0.9361]], "relaxed_in": "r²SCAN+U (U = 1 eV on V)", "starting_structure": "a calculated one from the Materials Project"}, "ground_state": {"method": "r²SCAN+U", "program": "our DFT code", "energy_above_hull_meV_per_atom": 31, "magnetic_order": "antiferromagnetic", "kind_of_order_is_decided_in_this_method": false}, "notes_on_the_results": {"notes": ["Within 1.5 eV of the Fermi level the density of states, per eV and atom and averaged over about 0.1 eV, is highest (1.13) at −0.35 eV. It stays above half of that from −0.47 to −0.18 eV. Within 1.5 eV of the Fermi level it is lowest (0.000) at the upper end of that range.", "The remaining notes are on the crystal's structure and ground state.", "The magnetic order is undecided, since the lowest states are too close to rank with confidence.", "The electrons with a U may settle in several states, and this is the lowest that a search found in this cell.", "The ground state's Fermi level lies about 0.1 eV below a gap of about 2.8 eV, with 2 holes between them for every 74 atoms. A functional without exact exchange, or a high symmetry, can spread out a carrier that the real crystal traps.", "The crystal comes out as a metal with its U, which suits insulators: a U favours moments, and an order of charges or orbitals that would open a gap can be missed."]}, "run_times": {"this_property": ["Our DFT code, r²SCAN+U single point with density of states (74 atoms, 126 k-points, 429-point k-mesh for the density of states, spin-polarised): 60 min on 32 vCPUs (Intel Xeon)."]}}